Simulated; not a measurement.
{"formula": "Li2DyZrF8", "space_group": "I-4", "property": "magnetic ground state among collinear orders", "method": {"name": "r²SCAN", "program": "our DFT code", "known_error": "On insulators without a U in our tests, it told rightly whether a magnet has a net moment or is an antiferromagnet in 124 of 135, missed measured ordered moments by 0.4 μB on average, and gave an order to 9 of 22 that really have none. Its competing phases and elements may have used any of our builds. Put on one zero, their energies agreed within 0.13 meV per atom in nine of ten, but about one magnetic run in fifty ended in another state."}, "notes": ["The moments are spins alone, and a site's is that within a sphere whose radius is about 0.4 of its atom's shortest bond.", "Dy is calculated as trivalent, with its 4f electrons held in the core, so their moment and levels are left out. Its PAW file is pslibrary's, regenerated with an added f projector that was set by agreement with VASP."], "caution": "Some of these results are doubtful; see the notes after them.", "values": {"magnetic_order_without_4f_moments": "ferromagnetic", "kind_of_order_is_decided_in_this_method": false, "net_moment_without_4f_moments_μB_per_formula_unit": 1.0, "magnetisation_without_4f_moments_T": 0.084, "site_moments_without_4f_moments_μB": {"Zr": 0.49}, "list_of_orders": [{"order": "parallel spins", "energy_meV_per_magnetic_atom": 0}, {"order": "spins opposed in none of the Zr–Zr pairs at 5.13 Å and all at 6.40 Å", "energy_meV_per_magnetic_atom": 0.1}, {"order": "spins opposed in half of the Zr–Zr pairs at 5.13 Å and half at 6.40 Å", "energy_meV_per_magnetic_atom": 0.2}, {"order": "spins opposed in all of the Zr–Zr pairs at 5.13 Å and half at 6.40 Å", "energy_meV_per_magnetic_atom": 0.4}]}, "structure": {"cell": {"a": 5.127, "c": 10.55}, "sites": [["Li", "2a", 0, 0, 0], ["Li", "2c", 0, 0.5, 0.25], ["Dy", "2b", 0, 0, 0.5], ["Zr", "2d", 0, 0.5, 0.75], ["F", "8g", 0.1556, 0.2866, 0.9159], ["F", "8g", 0.1673, 0.7766, 0.3338]], "relaxed_in": "r²SCAN", "starting_structure": "a calculated one from the Alexandria database"}, "ground_state": {"method": "r²SCAN", "program": "our DFT code", "energy_above_hull_meV_per_atom": 45}, "notes_on_the_results": {"notes": ["By their coarse meshes of k-points, the list's energies can be several meV off.", "The magnetic order is undecided, since the lowest states are too close to rank with confidence. One of them has opposed spins and no net moment, and the values are for another.", "This is the lowest state found from five collinear starts. The list's distances and energies, per Zr, are from rougher runs with fewer k-points, on the structure relaxed from parallel spins. With the full k-points, and relaxed only where that promised a gain, the best other state lies 0.1 meV per Zr higher. In the rougher runs, an opposed order at +0.2 meV per Zr has a gap in r²SCAN that is 0.07 eV wider than parallel spins'. The list leaves out the state without moments, which lies at +572.", "Without a U, the gap in r²SCAN of a compound with moments on an open d shell can be several times too narrow."]}}